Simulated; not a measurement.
{"formula": "CaAg2F8", "space_group": "I422", "property": "lattice thermal conductivity", "of": {"temperature_K": 600}, "method": {"name": "the phonons' Boltzmann equation with three-phonon, four-phonon and isotope scattering, and wave-like tunnelling between branches, on forces from r²SCAN", "program": "The DFT code, phono3py 4.13 and FourPhonon 1.3, with our own scripts for the force constants", "known_error": "In our tests near 300 K, some in PBEsol, crystals that were too anharmonic for this method or had imaginary modes came out at 0.3 to 4 times the measured value."}, "notes": ["The crystal is taken as perfectly ordered, and any mixing of its elements on one kind of site, as in a solid solution, would usually lower the conductivity, and greatly if their masses differ widely.", "Wavevectors q are in the reciprocal axes of the conventional cell.", "The remaining notes are on the crystal's structure and ground state.", "In our tests on oxides and fluorides of Cu or Ag that is beyond divalent, the gap in r²SCAN was typically 45 to 65% narrower than HSE06's, which may itself be too wide."], "caution": "Some of these results are doubtful; see the notes after them.", "structure": {"cell": {"a": 5.5, "c": 10.569}, "sites": [["Ag", "4d", 0, 0.5, 0.25], ["Ca", "2a", 0, 0, 0], ["F", "16k", 0.1873, 0.3293, 0.6243]], "relaxed_in": "r²SCAN", "starting_structure": "a calculated one from the Open Quantum Materials Database"}, "values": {"conductivity_W_per_m_K": null}, "ground_state": {"method": "r²SCAN", "program": "dft", "energy_above_hull_meV_per_atom": 6, "magnetic_order": "none"}, "notes_on_the_results": {"notes": ["The conductivity isn't settled, since at 600 K the calculated widths of its phonons are on average 11.2% of their frequencies, and we trust this perturbation theory only up to 8%. Without four-phonon scattering, whose calculated rates are unsure once they are so high, the mean width would be 5.5%. The fitted force constants give no imaginary phonon.", "The solution itself came to 0.88 W/(m K), as a mean over directions. That and the figures below may be far off, and count as no values. In our tests, crystals that were too anharmonic mostly came out at 0.4 to 0.9 times their measured conductivities, but CuI at 4 times. The force constants were fitted to the forces in 126 randomly displaced supercells, with Born charges found by perturbation theory with r²SCAN.", "By direction, the solution came to 0.81 W/(m K) in the plane of a and b, and 1.04 along c.", "The heat capacity is 2.72 MJ/(m³ K). In displacements as large as classical thermal motion's, the cubic forces are 26% of the harmonic ones. The strongest bonds set that figure, which says little of a loosely held atom. Over all the modes, most of which carry little heat, the phonons' widths are on average 11.2% of their frequencies, and would be 5.5% without four-phonon scattering. Four-phonon collisions make 39% of the scattering of those that carry the heat.", "Half of the heat is carried by phonons below 37 cm⁻¹, and nine tenths below 169, in a spectrum that reaches 627 and whose widest gap runs from 325 to 466. Half is carried by free paths of over 4.7 nm, in modes that hold 0.69% of the heat capacity. Half is carried by phonons that are faster than 1.9 km/s, and half by those that live longer than 2.2 ps. These medians follow whichever modes still carry the heat, so more scattering can raise them.", "By frequency, in steps of 25 cm⁻¹ from zero, the shares of the heat are 25, 39, 14, 5, 2, 3, 2, 2, 1 and 2%, with 5% above 250. By branch, counted from the lowest at each wavevector, the first 6 carry 26, 28, 21, 5, 2 and 2%, and the other 27 together 17%.", "These are the 8 modes with the largest shares of the heat on this mesh of 810 wavevectors, each with its number of equivalent wavevectors, its frequency, speed and lifetime, and their joint share: branch 3 at q = (1/9, 0, 0), ×4, 23 cm⁻¹, 3.2 km/s, 9.2 ps, 4.8%; branch 3 at q = (0, 0, 1/5), ×2, 27 cm⁻¹, 4.1 km/s, 11 ps, 4.6%; branch 1 at q = (1/9, 0, 0), ×4, 14 cm⁻¹, 2.2 km/s, 16 ps, 3.8%; branch 2 at q = (1/9, 0, 1/5), ×8, 21 cm⁻¹, 2.2 km/s, 8.8 ps, 3.6%; branch 3 at q = (1/9, 0, 1/5), ×8, 35 cm⁻¹, 3.6 km/s, 3.1 ps, 3.5%; branch 2 at q = (1/9, 0, 0), ×4, 16 cm⁻¹, 2.4 km/s, 11 ps, 3.0%; branch 2 at q = (1/9, 1/9, 1/5), ×8, 25 cm⁻¹, 2.1 km/s, 8.3 ps, 2.8%; branch 2 at q = (0, 0, 1/5), ×2, 15 cm⁻¹, 2.2 km/s, 19 ps, 2.1%. The modes nearest Γ also stand for the longer waves that the mesh misses, so their shares, and those of the lowest frequencies, depend on the mesh. The four-phonon rates are sampled at random, so the lifetime and share of a mode that is scattered mostly that way can be far off.", "It would be 48% higher without four-phonon scattering, the same with one isotope of each element, and the same by relaxation times, which treat every collision as resisting the flow. Tunnelling between modes gives 46% of it, or 0.41 W/(m K), which is left out of the shares of the heat above. Our own correction for the longest sound waves, which phono3py's mesh samples poorly, gives 8% of the conductivity. In grains of 100 nm, whose walls scatter every phonon, it is 0.83 W/(m K), or 94% as much. That includes 0.41 W/(m K) of tunnelling, which was calculated again with the walls' scattering added to the modes' widths. Of the heat in those grains, tunnelling aside, half is carried below 42 cm⁻¹ and nine tenths below 185, and the lowest three branches carry 71%. With tunnelling, the conductivity within such a grain is 0.76 W/(m K) along a, 0.76 along b and 0.98 along c. Tunnelling isn't calculated again for the mean values without four-phonon scattering and with one isotope of each element, but is held at 0.41 W/(m K).", "By the fitted force constants, the lowest optical mode at Γ is 48 cm⁻¹, moving the atoms mostly along c, with 50% of its kinetic energy on Ag and 50% on F; and the lowest mode of the waves that double the cell, at the zone-boundary point q = (0, 0, 1), is 43 cm⁻¹, with 75% of its kinetic energy on F and 18% on Ag. A mode can be low because its atoms are heavy, so these shares needn't show which atom is held most loosely.", "At 600 K its phonons are strongly damped. Heat then also shifts their frequencies, which is left out, and can change the value by a third or more.", "A separate calculation of its harmonic spectrum, by frozen waves, found no imaginary mode at its own wavevectors.", "The remaining notes are on the crystal's structure and ground state.", "The crystal lies 6 meV per atom above another structure of this formula, one built by analogy with a form of HgAu₂F₈, in space group P4/mcc."]}, "run_times": {"this_property": ["Drawing of randomly displaced supercells: 2 s on 4 vCPUs (Intel Xeon).", "r²SCAN single point, 96 runs: from 6 s (55 atoms, 9 k-points) to 38 s (55 atoms, 12 k-points) on 16 vCPUs, summing to 21 min.", "r²SCAN single point, 34 runs: from 22 s (33 atoms, 12 k-points) to 51 s (33 atoms, 18 k-points) on 4 vCPUs (Intel Xeon), summing to 19 min.", "r²SCAN DFPT permittivity and Born charges with their ground state (11 atoms, 5×5×5 k-mesh, further k-points of its own for the field's response): 8 s on 16 vCPUs (AMD EPYC).", "phono3py and FourPhonon, phonon Boltzmann transport with three-phonon scattering and randomly sampled four-phonon processes, after a fit of force constants to given forces (11 atoms, 810 three-phonon q-points): 3.2 min on 16 vCPUs (Intel Xeon).", "Together these used 7.8 vCPU-hours."]}}